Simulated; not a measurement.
{"formula": "Rb3Ce2ThTe6", "space_group": "C2/m", "property": "magnetic ground state among collinear orders", "method": {"name": "r²SCAN+rVV10", "program": "dft", "known_error": "On compounds of Ce, Yb and the actinides in our tests, it told rightly whether a magnet has a net moment or is an antiferromagnet in 29 of 41, and gave moments to 30 of 43 that have no magnetic order. Its competing phases and elements may have used any of our builds. Put on one zero, their energies agreed within 0.13 meV per atom in nine of ten, but about one magnetic run in fifty ended in another state."}, "notes": ["The moments are spins alone, and a site's is that within a sphere whose radius is about 0.4 of its atom's shortest bond.", "The values with spin–orbit coupling rest on a further run, with no atom moved and the spins started along c. All the others leave it out. A small change in Ce's spin doesn't show that the coupling matters little.", "r²SCAN leaves the 4f electron of trivalent Ce at the Fermi level, which can make an insulator a metal. A partly filled 4f shell has several states in r²SCAN, and a calculation can end in one that is up to 0.1 eV per atom above the lowest.", "r²SCAN+rVV10 can give a metal moments that are too large, or that the real one lacks, and can choose the wrong order.", "The moment on Ce is the spin alone, without the orbital moment, which opposes the spin and is usually larger."], "caution": "Some of these results are doubtful; see the notes after them.", "values": {"magnetic_order": "antiferromagnetic", "kind_of_order_is_decided_in_this_method": false, "net_moment_μB_per_formula_unit": 0.0, "site_moments_μB": {"Ce": [1.2, -1.2], "Th": [0.07, -0.07]}, "with_spin_orbit": {"sizes_of_spin_moments_μB": {"Ce": 1.18}}, "without_it_on_the_same_k_points": {"sizes_of_spin_moments_μB": {"Ce": 1.21}}, "list_of_orders": [{"order": "the ground state's order (spins opposed in none of the Ce–Ce pairs at 4.62 Å, none at 4.64 Å and all at 8.87 Å)", "energy_meV_per_magnetic_atom": -1.6}, {"order": "parallel spins", "energy_meV_per_magnetic_atom": 0}, {"order": "spins opposed in all of the Ce–Ce pairs at 4.62 Å, half at 4.64 Å and none at 8.87 Å", "energy_meV_per_magnetic_atom": 4.8}, {"order": "spins opposed in all of the Ce–Ce pairs at 4.62 Å, half at 4.64 Å and all at 8.87 Å", "energy_meV_per_magnetic_atom": 5.4}]}, "structure": {"cell": {"a": 8.026, "b": 13.887, "c": 8.872, "beta": 107.54}, "sites": [["Rb", "2a", 0, 0, 0], ["Rb", "4g", 0, 0.3307, 0], ["Ce", "4h", 0, 0.1663, 0.5], ["Th", "2d", 0, 0.5, 0.5], ["Te", "4i", 0.2448, 0, 0.7112], ["Te", "8j", 0.2329, 0.3368, 0.7101]], "relaxed_in": "r²SCAN+rVV10", "starting_structure": "a calculated one from the Alexandria database"}, "ground_state": {"method": "r²SCAN+rVV10", "program": "dft", "energy_above_hull_meV_per_atom": 12}, "notes_on_the_results": {"notes": ["By their coarse meshes of k-points, the list's energies can be several meV off.", "The magnetic order is undecided, since the lowest states are too close to rank with confidence. One of them has a net moment of 2.8 μB per formula unit, and the values are for another. Spins are parallel out to 8.02 Å, and opposed in all of the Ce–Ce pairs at 8.87 Å and in none at 9.26 Å. The spins form alternating (001) layers, 8.5 Å apart.", "This is the lowest state found from 13 collinear starts. The list's distances and energies, per Ce, are from rougher runs with fewer k-points, on the structure relaxed from parallel spins. With the full k-points, and relaxed only where that promised a gain, this state lies 3.9 meV per Ce below parallel spins. Relaxing this order promised next to no gain, so its structure is the one to which the parallel start relaxed. The list leaves out further states, from +7.1 up.", "The ground state's Fermi level lies about 0.2 eV above a gap of about 0.5 eV, with 2 electrons between them for every 24 atoms."]}}